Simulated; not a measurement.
{"formula": "La2AsSe", "space_group": "I4_1/amd", "property": "electric field gradients and quadrupole couplings", "method": {"name": "r²SCAN+rVV10", "program": "dft", "known_error": "In our tests on 74 crystals, 83 quadrupole couplings of various elements lay typically 10% from the measured ones, and within 25% four times in five, though small ones can be far off."}, "notes": ["The gradients are for atoms at rest. Vzz is the tensor's principal value of largest size. A coupling is the size of eQVzz/h, for the isotope's tabulated quadrupole moment Q (Stone, IAEA, INDC(NDS)-0833, 2021)."], "caution": "Some of these results are doubtful; see the notes after them.", "values": {"sites": {"La": {"Vzz_1e21_V_per_m2": -5.62, "asymmetry": 0.8, "isotope": "139La", "quadrupole_coupling_size_MHz": 28.0, "highest_NQR_line_MHz": 5.59}, "As": {"Vzz_1e21_V_per_m2": -1.7, "asymmetry": 0.0, "Vzz_axis": "along c (towards a neighbouring La)", "isotope": "75As", "quadrupole_coupling_size_MHz": 12.8, "highest_NQR_line_MHz": 6.38}, "Se": {"Vzz_1e21_V_per_m2": 1.47, "asymmetry": 0.0}}}, "structure": {"origin_choice": 2, "cell": {"a": 6.121, "c": 12.278}, "sites": [["La", "8e", 0, 0.25, 0.121], ["As", "4a", 0, 0.75, 0.125], ["Se", "4b", 0, 0.25, 0.375]], "relaxed_in": "r²SCAN+rVV10", "starting_structure": "a guess, made by putting other elements into another crystal's structure, and relaxing or resizing it with learned potentials"}, "ground_state": {"method": "r²SCAN+rVV10", "program": "dft", "energy_above_hull_meV_per_atom": 0, "magnetic_order": "none"}, "notes_on_the_results": {"notes": ["By Löwdin's projections, As's p orbital along the axis of Vzz holds 1.32 electrons, and the two across it 1.31 each on average. These counts move charge from anions to cations, so they compare only between sites with like neighbours, and to about 0.03 electron. In our tests an imbalance of under 0.2 electron followed the gradient poorly.", "At La and Se, a coarser mesh of k-points may change the gradient by up to a quarter, or by 0.04 × 10²¹ V/m² where it is small."]}, "run_times": {"this_property": ["r²SCAN+rVV10 single point with electric field gradients, 2 runs (8 atoms): 10 s (864 k-points) and 13 s (2,025 k-points) on 16 vCPUs (AMD EPYC).", "r²SCAN+rVV10 single point (8 atoms, 392 k-points): 26 s on 4 vCPUs (AMD EPYC).", "Together these used 7.9 vCPU-minutes."]}}